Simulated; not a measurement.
{"formula": "Fe6O7F5", "space_group": "P1", "property": "band gap", "method": {"name": "HSE06, without phonons or spin–orbit coupling", "program": "dft", "known_error": "In our tests on 44 magnetic insulators of 3d metals, HSE06 missed the measured gap, mostly an edge of absorption, by 0.7 eV on average, and was usually too wide."}, "notes": ["The least direct gap is taken within one spin.", "HSE06's band edges were sought on its k-mesh, at points where the ground state's bands lie at or near their edges, and where its own levels pointed to a narrower gap. So a place that symmetry doesn't fix is usually taken from those bands, and is only rough.", "Coordinates of k are in the reciprocal axes of the conventional cell.", "The remaining notes are on the crystal's structure and ground state.", "r²SCAN+U can choose the wrong magnetic order, or give one to a crystal that really has none."], "values": {"band_gap_eV": 1.68, "gap_type": "between opposite spins", "valence_top_at": "zone-boundary point k = (0.5, 0, 0)", "conduction_bottom_at": "near k = (0.17, 0.2, −0.29)", "least_direct_gap_eV": 1.9, "least_direct_gap_at": "near k = (0.17, 0.2, −0.29)", "sizes_of_the_largest_moments_within_atomic_spheres_μB": {"Fe": 3.95, "O": 0.17}}, "structure": {"cell": {"a": 4.58, "b": 5.578, "c": 7.596, "alpha": 86.05, "beta": 89.82, "gamma": 88.02}, "sites": [["Fe", "1a", 0, 0, 0], ["Fe", "1a", -0.0089, 0.6931, 0.3657], ["Fe", "1a", 0.0198, 0.3467, 0.6981], ["Fe", "1a", 0.5139, 0.8443, 0.6815], ["Fe", "1a", 0.547, 0.1663, 0.3393], ["Fe", "1a", 0.5839, 0.5194, 0.0295], ["O", "1a", 0.2377, 0.0433, 0.7796], ["O", "1a", 0.3405, 0.8856, 0.4622], ["O", "1a", 0.7093, 0.8068, 0.9058], ["O", "1a", 0.7305, 0.4726, 0.2611], ["O", "1a", 0.8249, 0.3031, 0.9154], ["O", "1a", 0.8358, 0.975, 0.2411], ["O", "1a", 0.8145, 0.649, 0.5968], ["F", "1a", 0.2272, 0.7048, 0.1179], ["F", "1a", 0.2319, 0.3849, 0.4601], ["F", "1a", 0.3235, 0.2188, 0.1171], ["F", "1a", 0.3211, 0.5422, 0.7944], ["F", "1a", 0.737, 0.1508, 0.579]], "relaxed_in": "r²SCAN+U (U = 2.5 eV on Fe)", "starting_structure": "a calculated one from the Materials Project"}, "ground_state": {"method": "r²SCAN+U", "program": "dft", "energy_above_hull_meV_per_atom": 68, "band_gap_eV": 0.64, "magnetic_order": "ferrimagnetic"}, "notes_on_the_results": {"notes": ["The valence top is in the majority spin, and the conduction bottom in the other.", "The remaining notes are on the crystal's structure and ground state.", "Another structure of this formula, one from the Materials Project in space group Pm, lies 21 meV per atom below the crystal."]}, "run_times": {"this_property": ["HSE06 single point with band energies (18 atoms, 40 k-points, bands at 5 k-points, spin-polarised): 2.1 min on 16 vCPUs (Intel Xeon)."]}}